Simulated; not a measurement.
{"formula": "Rb3PbCl5", "space_group": "Pnma", "property": "band gap", "method": {"name": "HSE06, without phonons or spin–orbit coupling, but for the values that name the coupling", "program": "dft", "known_error": "In our tests on ten halides of Tl or Pb, HSE06 without spin–orbit coupling missed the measured gap by 0.3 eV on average, either way."}, "notes": ["HSE06's band edges were sought on its k-mesh, at points where the ground state's bands lie at or near their edges, and where its own levels pointed to a narrower gap. So a place that symmetry doesn't fix is usually taken from those bands, and is only rough.", "The change that spin–orbit coupling makes to the gap is from HSE06 made self-consistent with it.", "HSE06's band edges weren't searched for again with the coupling, so its gap with that may really be narrower.", "In our tests on five halides of Tl or Pb, HSE06's gap with the coupling was 0.4 to 1.0 eV narrower than the measured one.", "Coordinates of k are in the reciprocal axes of the conventional cell."], "caution": "The crystal's structure or ground state is in some doubt; see the notes after the results.", "values": {"band_gap_eV": 5.42, "gap_type": "indirect", "valence_top_at": "near k = (0, 0, 0.25)", "conduction_bottom_at": "near k = (0.31, 0, 0.38)", "least_direct_gap_eV": 5.45, "least_direct_gap_at": "near k = (0.11, 0, 0.38)", "band_gap_with_spin_orbit_eV": 4.68, "gap_type_with_spin_orbit": "direct, or nearly so", "least_direct_gap_with_spin_orbit_eV": 4.68}, "structure": {"cell": {"a": 8.517, "b": 15.721, "c": 8.269}, "sites": [["Rb", "4c", 0.0817, 0.25, 0.1392], ["Rb", "8d", 0.2397, 0.0466, 0.4695], ["Pb", "4c", 0.425, 0.25, 0.8552], ["Cl", "4c", 0.2256, 0.25, 0.521], ["Cl", "8d", 0.0549, 0.1152, 0.8228], ["Cl", "8d", 0.1089, 0.6238, 0.6301]], "relaxed_in": "r²SCAN+rVV10", "starting_structure": "a measured one from the Crystallography Open Database"}, "ground_state": {"method": "r²SCAN+rVV10", "program": "dft", "energy_above_hull_meV_per_atom": 0, "band_gap_eV": 4.8, "band_gap_with_spin_orbit_eV": 4.05, "magnetic_order": "none"}, "notes_on_the_results": {"notes": ["At their nearest, the two edges' k-points lie 0.25 Å⁻¹ apart.", "The remaining notes are on the crystal's structure and ground state.", "The ground state's band edges weren't searched for again with spin–orbit coupling, so its gap with that may be too wide."]}, "run_times": {"this_property": ["HSE06 single point with band energies, 2 runs (36 atoms, 4 k-points): 35 s (bands at 4 k-points) and 46 s (bands at 9 k-points) on 32 vCPUs (AMD EPYC).", "HSE06+SOC single point with band energies (36 atoms, 4 k-points, bands at 4 k-points): 3.9 min on 32 vCPUs (AMD EPYC).", "Together these used 2.8 vCPU-hours."]}}